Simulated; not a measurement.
{"formula": "CsMgPuS3", "space_group": "Cmcm", "property": "electric field gradients and quadrupole couplings", "method": {"name": "r²SCAN+rVV10", "program": "dft", "known_error": "In our tests on 74 crystals, none a known magnet or with a U, 83 quadrupole couplings lay typically 10% from the measured ones, but small ones can be far off, and in four salts with nearly degenerate d orbitals Fe's Mössbauer splittings were mostly 1.6 to 3 times too large."}, "notes": ["The gradients are for atoms at rest. Vzz is the tensor's principal value of largest size. A coupling is the size of eQVzz/h, for the isotope's tabulated quadrupole moment Q (Stone, IAEA, INDC(NDS)-0833, 2021). A site's number counts its element's sites in the structure's order.", "Spin–orbit coupling is left out, which can move the gradients at and beside Pu. In our tests it moved some heavy elements' by next to nothing, and Bi's in Bi₂Se₃ by over half.", "The gradients are those of the magnetic state, whose order, uneven filling of the orbitals or slight distortion can give a site a gradient or an asymmetry that the structure's symmetry forbids. Where it makes a site's atoms differ, the largest is given. An NQR line leaves out the hyperfine field of that order, which would split it.", "The remaining notes are on the crystal's structure and ground state.", "A partly filled 5f shell has several states in r²SCAN, and a calculation can end in one that is up to 0.1 eV per atom above the lowest, with another gap and another ranking of the magnetic orders.", "r²SCAN puts the filled 5f levels of plutonium too high and the empty ones too low, so the real gap may be much wider than r²SCAN's.", "With spin–orbit coupling a gap in r²SCAN+rVV10 is usually too narrow, so it needn't be nearer the real one than the gap without.", "r²SCAN+rVV10 can choose the wrong magnetic order, or give one to a crystal that really has none."], "caution": "The crystal's structure or ground state is in some doubt; see the notes after the results.", "values": {"sites": {"Cs": {"Vzz_1e21_V_per_m2": 5.08, "asymmetry": 0.04, "isotope": "133Cs", "quadrupole_coupling_size_MHz": 0.421, "highest_NQR_line_MHz": 0.09}, "Mg": {"Vzz_1e21_V_per_m2": -1.54, "asymmetry": 0.48, "Vzz_axis": "along c", "isotope": "25Mg", "quadrupole_coupling_size_MHz": 7.4, "highest_NQR_line_MHz": 2.13}, "Pu": {"Vzz_1e21_V_per_m2": null}, "S1": {"Vzz_1e21_V_per_m2": 2.07, "asymmetry": 0.11, "isotope": "33S", "quadrupole_coupling_size_MHz": 3.47, "highest_NQR_line_MHz": 1.74}, "S2": {"Vzz_1e21_V_per_m2": 2.75, "asymmetry": 0.49, "isotope": "33S", "quadrupole_coupling_size_MHz": 4.62, "highest_NQR_line_MHz": 2.4}}}, "structure": {"cell": {"a": 4.206, "b": 15.122, "c": 10.95}, "sites": [["Cs", "4c", 0, 0.2618, 0.25], ["Mg", "4c", 0, 0.5384, 0.25], ["Pu", "4a", 0, 0, 0], ["S", "4c", 0, 0.951, 0.25], ["S", "8f", 0, 0.3841, 0.5583]], "relaxed_in": "r²SCAN+rVV10", "starting_structure": "a calculated one from the Alexandria database"}, "ground_state": {"method": "r²SCAN+rVV10", "program": "dft", "energy_above_hull_meV_per_atom": 41, "magnetic_order": "antiferromagnetic"}, "notes_on_the_results": {"notes": ["In 10²¹ V/m², Vzz comes out as −21.9 (asymmetry 0.71) at Pu. That isn't given as a value, since the f shell may be partly filled, and this calculation can't be relied on for which of its orbitals are filled.", "The remaining notes are on the crystal's structure and ground state.", "The ground state's moments on plutonium are the spins alone, without the orbital moments that spin–orbit coupling brings. The real moments on plutonium, and their order, may be quite different, or they may vanish."]}, "run_times": {"this_property": ["r²SCAN+rVV10 single point with electric field gradients (24 atoms, 96 k-points, spin-polarised): 87 s on 16 vCPUs (Intel Xeon)."]}}